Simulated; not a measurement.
{"formula": "La4Ag3Au2", "space_group": "P-3m1", "property": "orbital make-up of the electronic states", "method": {"name": "r²SCAN, with Löwdin's projections of the states", "program": "our DFT code", "known_error": "In our tests on 61 crystals, our DFT code and VASP agreed within 0.05 eV on a centre and 1 point on a share nine times in ten, but another choice of orbitals often changes a share by 10 to 60% of itself, and typically moves a centre by 0.1 eV, or by 0.3 for an early metal's d and 0.7 for a metal's p."}, "notes": ["Our DFT code projects the states on free atoms' orbitals, made orthogonal by Löwdin's method, and our own script averages over energy, so counts and shares are approximate.", "A shell's centre is the mean energy of the middle 80% of its filled states, over all its element's atoms, and its marks are the means around their 10% and 90% points. Its count includes its share of the bonds, so a formally empty shell has one too.", "Energies are from the Fermi level, and states are counted down to −12 eV, or −17 for La 5d. A shell may have gaps between its marks, so its centre is a mean and needn't be a level. Weight in a distant band can pull a mark far out, and the centre too.", "Densities of states are of both spins, and are converged to about 5%, except beside narrow peaks and in dips. Those at the Fermi level are averaged over about 0.1 eV, so beside a steep edge they take in its tail.", "The rest of the states lies in shells that aren't named, such as most elements' outer s, or in no orbital, as between the atoms. Most metals' empty p shells aren't projected on, so their neighbours' counts and shares take in part of that weight.", "The d shell of La is wide enough to take in part of the neighbours' states, so its weight in the filled states and at the Fermi level can be too high.", "The f shell of La is empty in the free atom, so its count is mixed in from other states, and its weight in the filled states and at the Fermi level depends much on the projection.", "These states are calculated without spin–orbit coupling, which would split Au 5d."], "structure": {"cell": {"a": 5.157, "c": 10.103}, "sites": [["La", "2c", 0, 0, 0.3453], ["La", "2d", "1/3", "2/3", 0.1244], ["Ag", "1a", 0, 0, 0], ["Ag", "2d", "1/3", "2/3", 0.5089], ["Au", "2d", "1/3", "2/3", 0.8115]], "relaxed_in": "r²SCAN", "starting_structure": "a calculated one from the Alexandria database"}, "values": {"filled_shells": {"La 5d": {"electrons_per_atom": 2.4, "centre_eV": -2.03, "lower_mark_eV": -5.4, "upper_mark_eV": -0.2}, "La 4f": {"electrons_per_atom": 0.2, "centre_eV": -1.99, "lower_mark_eV": -5.3, "upper_mark_eV": -0.1}, "Ag 4d": {"electrons_per_atom": 9.8, "centre_eV": -4.84, "lower_mark_eV": -5.5, "upper_mark_eV": -4.0}, "Au 5d": {"electrons_per_atom": 9.5, "centre_eV": -5.09, "lower_mark_eV": -5.5, "upper_mark_eV": -4.4}}, "states_at_the_fermi_level_per_eV_per_atom": 0.71, "mean_states_per_eV_per_atom_in_ranges_from_the_fermi_level": {"−1.5 to 0 eV": 0.57, "−0.3 to 0 eV": 0.76, "0 to 0.3 eV": 0.71, "0 to 1.5 eV": 1.04}, "shares_at_the_fermi_level_percent": {"La 5d": 62, "La 4f": 9, "Ag 4d": 2, "Au 5d": 2, "the rest": 25}, "states_at_the_fermi_level_per_eV_per_atom_of_its_element": {"La 5d": 0.99, "La 4f": 0.14, "Ag 4d": 0.048, "Au 5d": 0.07}}, "ground_state": {"method": "r²SCAN", "program": "our DFT code", "energy_above_hull_meV_per_atom": 69, "magnetic_order": "none"}, "notes_on_the_results": {"notes": ["Within 1.5 eV of the Fermi level the density of states, per eV and atom and averaged over about 0.1 eV, is highest (2.03) at the upper end of that range. Within 1.5 eV of the Fermi level it is lowest (0.18) at the lower end of that range."]}, "run_times": {"this_property": ["Our DFT code, r²SCAN single point with density of states (9 atoms, 256 k-points, 1,575-point k-mesh for the density of states): 32 s on 16 vCPUs (AMD EPYC)."]}}